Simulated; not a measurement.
{"formula": "LaMg9Al3", "space_group": "C2/m", "property": "electric field gradients and quadrupole couplings", "method": {"name": "r²SCAN", "program": "dft", "known_error": "In our tests on 74 crystals, 83 quadrupole couplings of various elements lay typically 10% from the measured ones, and within 25% four times in five, though small ones can be far off."}, "notes": ["The gradients are for atoms at rest. Vzz is the tensor's principal value of largest size. A coupling is the size of eQVzz/h, for the isotope's tabulated quadrupole moment Q (Stone, IAEA, INDC(NDS)-0833, 2021). A site's number counts its element's sites in the structure's order."], "caution": "Some of these results are doubtful; see the notes after them.", "values": {"sites": {"La": {"Vzz_1e21_V_per_m2": -2.76, "asymmetry": 0.18, "isotope": "139La", "quadrupole_coupling_size_MHz": 13.8, "highest_NQR_line_MHz": 2.94}, "Mg1": {"Vzz_1e21_V_per_m2": 0.41, "asymmetry": 0.23, "isotope": "25Mg", "quadrupole_coupling_size_MHz": 1.98, "highest_NQR_line_MHz": 0.589}, "Mg2": {"Vzz_1e21_V_per_m2": 0.61, "asymmetry": 0.3, "isotope": "25Mg", "quadrupole_coupling_size_MHz": 2.95, "highest_NQR_line_MHz": 0.87}, "Mg3": {"Vzz_1e21_V_per_m2": 0.54, "asymmetry": 0.31, "isotope": "25Mg", "quadrupole_coupling_size_MHz": 2.61, "highest_NQR_line_MHz": 0.769}, "Al1": {"Vzz_1e21_V_per_m2": -0.42, "asymmetry": 0.99, "isotope": "27Al", "quadrupole_coupling_size_MHz": 1.51, "highest_NQR_line_MHz": 0.399}, "Al2": {"Vzz_1e21_V_per_m2": -0.8, "asymmetry": 0.52, "Vzz_axis": "at 24° to its shortest bond (to Mg)", "isotope": "27Al", "quadrupole_coupling_size_MHz": 2.83, "highest_NQR_line_MHz": 0.811}}}, "structure": {"cell": {"a": 5.733, "b": 14.084, "c": 7.668, "beta": 112.07}, "sites": [["La", "2a", 0, 0, 0], ["Mg", "2c", 0, 0, 0.5], ["Mg", "8j", 0.1042, 0.3907, 0.2133], ["Mg", "8j", 0.1782, 0.1778, 0.3486], ["Al", "2d", 0, 0.5, 0.5], ["Al", "4e", 0.25, 0.25, 0]], "relaxed_in": "r²SCAN", "starting_structure": "a calculated one from the Alexandria database"}, "ground_state": {"method": "r²SCAN", "program": "dft", "energy_above_hull_meV_per_atom": 36, "magnetic_order": "none"}, "notes_on_the_results": {"notes": ["At Al1, a coarser mesh of k-points changes the gradient by 7%.", "By Löwdin's projections, Al1's p orbital along the axis of Vzz holds 1.19 electrons, and the two across it 1.18 each on average; Al2's p orbital along the axis of Vzz holds 1.16 electrons, and the two across it 1.04 each on average. These counts move charge from anions to cations, so they compare only between sites with like neighbours, and to about 0.03 electron. In our tests an imbalance of under 0.2 electron followed the gradient poorly.", "At La, Mg1, Mg2 and Mg3, a coarser mesh of k-points may change the gradient by up to a quarter, or by 0.04 × 10²¹ V/m² where it is small.", "Where the asymmetry is near 1, Vzz's sign and axis say little."]}, "run_times": {"this_property": ["r²SCAN single point with electric field gradients, 2 runs (13 atoms): 11 s (375 k-points) and 21 s (756 k-points) on 16 vCPUs (AMD EPYC).", "r²SCAN single point (13 atoms, 375 k-points): 21 s on 16 vCPUs (AMD EPYC).", "Together these used 14 vCPU-minutes."]}}